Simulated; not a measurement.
{"formula": "Sr2LaIr", "space_group": "Amm2", "property": "plasma frequency and Fermi velocity", "method": {"name": "r²SCAN+rVV10", "program": "The DFT code and BoltzTraP2 26.3.1", "known_error": "In our tests on 28 metals, its plasma frequencies missed the measured ones by 13% in the median and were mostly too high, most of all in the magnets Fe and FeSn, at 1.7 and 2.6 times the measured."}, "notes": ["BoltzTraP2 interpolated the bands from 240 irreducible k-points. The sums over the Fermi surface are at 300 K, without spin–orbit coupling. The plasma frequency is Drude's, unscreened. All electrons are taken to have one mean free path λ, which isn't calculated. Correlations that make electrons heavier are left out."], "values": {"plasma_frequency_eV": 2.36, "rms_fermi_velocity_1e5_m_per_s": 3.96, "resistivity_times_mean_free_path_1e-16_ohm_m2": 37.4, "lowest_plasma_frequency_eV": 1.72, "highest_plasma_frequency_eV": 2.74, "resistivity_times_mean_free_path_along_best_axis_1e-16_ohm_m2": 28.5, "resistivity_times_mean_free_path_along_worst_axis_1e-16_ohm_m2": 67.6}, "structure": {"cell": {"a": 3.905, "b": 4.282, "c": 17.854}, "sites": [["Sr", "2a", 0, 0, 0], ["Sr", "2b", 0.5, 0, 0.3171], ["La", "2a", 0, 0, 0.6649], ["Ir", "2b", 0.5, 0, 0.1436]], "relaxed_in": "r²SCAN+rVV10", "starting_structure": "a calculated one from the Alexandria database"}, "ground_state": {"method": "r²SCAN+rVV10", "program": "dft", "energy_above_hull_meV_per_atom": 85, "magnetic_order": "none"}, "notes_on_the_results": {"notes": ["The plasma frequency is 2.74 eV along b, 2.49 along a and 1.72 along c, with a root mean square of 2.36. On their own k-mesh, these sums have 0.51 states per eV and atom at the Fermi level.", "The resistivity times λ is 28.5 × 10⁻¹⁶ Ω m² along b, 32.9 along a and 67.6 along c, with a harmonic mean of 37.4."]}, "run_times": {"this_property": ["r²SCAN+rVV10 single point with band energies (4 atoms, 270 k-points, bands at 102 k-points): 15 s on 4 vCPUs (AMD EPYC).", "r²SCAN+rVV10 single point with band energies, 2 runs (4 atoms, 270 k-points): 8 s (bands at 240 k-points) and 10 s (bands at 320 k-points) on 16 vCPUs (AMD EPYC).", "BoltzTraP2, band interpolation and Boltzmann transport, 2 runs (4 atoms, 4 bands): 3 s (102 irreducible k-points) and 3 s (240 irreducible k-points) on 4 vCPUs (AMD EPYC).", "Together these used 6.2 vCPU-minutes."]}}